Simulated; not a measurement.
{"formula": "Ti2Ni3Al", "space_group": "Cmmm", "property": "electric field gradients and quadrupole couplings", "method": {"name": "r²SCAN", "program": "our DFT code", "known_error": "In our tests on 74 crystals, 83 quadrupole couplings of various elements lay typically 10% from the measured ones, and within 25% four times in five, though small ones can be far off."}, "notes": ["The gradients are for atoms at rest. Vzz is the tensor's principal value of largest size. A coupling is the size of eQVzz/h, for the isotope's tabulated quadrupole moment Q (Stone, IAEA, INDC(NDS)-0833, 2021). A site's number counts its element's sites in the structure's order."], "caution": "Some of these results are doubtful; see the notes after them.", "structure": {"cell": {"a": 4.15, "b": 12.528, "c": 2.988}, "sites": [["Ti", "4i", 0, 0.3378, 0], ["Ni", "2c", 0.5, 0, 0.5], ["Ni", "4j", 0, 0.1768, 0.5], ["Al", "2a", 0, 0, 0]], "relaxed_in": "r²SCAN", "starting_structure": "a calculated one from the Alexandria database"}, "values": {"sites": {"Ti": {"Vzz_1e21_V_per_m2": 0.91, "asymmetry": 0.35, "isotope": "49Ti", "quadrupole_coupling_size_MHz": 5.43, "highest_NQR_line_MHz": 1.15}, "Ni1": {"Vzz_1e21_V_per_m2": -3.08, "asymmetry": 0.45, "isotope": "61Ni", "quadrupole_coupling_size_MHz": 12.1, "highest_NQR_line_MHz": 6.23}, "Ni2": {"Vzz_1e21_V_per_m2": 1.02, "asymmetry": 0.27, "isotope": "61Ni", "quadrupole_coupling_size_MHz": 3.98, "highest_NQR_line_MHz": 2.02}, "Al": {"Vzz_1e21_V_per_m2": 2.03, "asymmetry": 0.58, "Vzz_axis": "along c", "isotope": "27Al", "quadrupole_coupling_size_MHz": 7.19, "highest_NQR_line_MHz": 2.04}}}, "ground_state": {"method": "r²SCAN", "program": "our DFT code", "energy_above_hull_meV_per_atom": 96, "magnetic_order": "none"}, "notes_on_the_results": {"notes": ["By Löwdin's projections, Al's p orbital along the axis of Vzz holds 0.77 electrons, and the two across it 1.00 each on average. These counts move charge from anions to cations, so they compare only between sites with like neighbours, and to about 0.03 electron. In our tests such counts followed large changes of a gradient, but not always those of about 10%.", "The gradient at Ni1 and Ni2 is less sure than the known error says. In our repeats of gradients over 0.3 × 10²¹ V/m² that passed our other checks, our DFT code's and VASP's sizes differed by over a quarter at 17 of 48 sites of Ni and 12 of 44 of Ir, against 4% of all others.", "At Ti, Ni1 and Ni2, a coarser mesh of k-points may change the gradient by up to a quarter, or by 0.04 × 10²¹ V/m² where it is small."]}, "run_times": {"this_property": ["Our DFT code, r²SCAN single point with electric field gradients (6 atoms, 5,100 k-points): 11 s on 16 vCPUs (AMD EPYC).", "Our DFT code, r²SCAN single point with electric field gradients (6 atoms, 2,250 k-points): 57 s on 4 vCPUs (Intel Xeon).", "Our DFT code, r²SCAN single point (6 atoms, 1,056 k-points): 31 s on 4 vCPUs (Intel Xeon).", "Together these used 8.8 vCPU-minutes."]}}